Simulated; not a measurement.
{"material": "amorphous Ta₈₇La₇Hf₆ oxide", "family": "optical oxide films and glasses", "design": {"base": "Ta", "second": "Hf", "second_percent": 6, "third": "La", "third_percent": 7, "fourth": null, "fourth_percent": 0}, "nominal_atomic_percent": {"Hf": 1.76, "La": 2.06, "O": 70.59, "Ta": 25.59}, "method": "One cell of this glass, which learned potentials quenched from the melt and DFT then relaxed. One cell's values scatter about the glass's. Springs kept the hot anions from pairing. So fast a quench leaves more disorder than a real glass has, and the composition may really crystallise or unmix. VASP then calculated the cells in r²SCAN+rVV10 at one k-point, without spin. A learned potential proposes how the ions follow a strain or a field, and directions in which it slides are pinned. That can leave one cell's modulus a fifth too high. The moduli are Voigt's averages, an upper bound. Neighbours are counted within 1.32 times the cation's usual distance to its three nearest anions, and their means are over the cations. The mean bond length averages each kind of bond's median. The formation energy is from the elements' crystals and molecules, with no correction. The electrons' responses are plain r²SCAN's. The spectrum is of independent electrons on a finer mesh, with the empty bands raised by HSE06's shift. Tauc's line is fitted where α is 30,000 to 200,000 per cm, and no gap is given where it ends well below the cells' lowest transitions. The index is at 633 nm, from ε∞ in a finite field, with that spectrum's dispersion.", "check_against_measurements": {"summary": "Against measurements on dense films and bulk glasses of oxides and oxynitrides, this method's mean error, and its root-mean-square error in a change, were: density 1% low and 5% (45 cases); Young's modulus 18% low and 21% (29 cases); index 1% high and 3% (34 cases); dielectric constant κ 3% low and 37% (76 cases); Tauc gap 13% low and 23% (31 cases, and 1 with no value). Over amorphous materials of all sorts, they were 1% high and 2% for 50 bond lengths, and 1% high and 13% for 53 coordination numbers. No formation energy or thermal conductivity was compared.", "properties": {"density": {"bar": "met", "least_change_taken_as_resolved": "12%"}, "Young's modulus": {"bar": "missed, with an error in a change of 21% (23% among films), against a bar of 11% and 64% for predicting no change", "least_change_taken_as_resolved": "26%"}, "refractive index": {"bar": "missed, with an error in a change of 4.1% among films, against a bar of 3.5% and 19% for predicting no change", "least_change_taken_as_resolved": "7%"}, "dielectric constant κ": {"bar": "missed, with an error in a change of 37% (45% among films), against a bar of 15% and 90% for predicting no change", "least_change_taken_as_resolved": "57%"}, "Tauc gap": {"bar": "missed, with an error in a change of 23%, against a bar of 9% and 39% for predicting no change", "least_change_taken_as_resolved": "26%"}, "mean bond length": {"bar": "missed, with an error in a change of 2.7% among films, against a bar of 2% and 22% for predicting no change", "least_change_taken_as_resolved": "4%"}, "mean coordination number": {"bar": "missed, with an error in a change of 13% (15% among films), against a bar of 10% and 69% for predicting no change", "least_change_taken_as_resolved": "17%"}}}, "atoms_in_the_cell": {"Hf": 2, "La": 2, "O": 72, "Ta": 26}, "density_g_per_cm3": 8.098, "youngs_modulus_gpa": 123.289, "mean_coordination": 6.2, "mean_bond_length_angstrom": 2.052, "formation_energy_ev_per_atom": -3.135, "static_dielectric_constant": 24.314, "refractive_index": 2.178, "tauc_gap_ev": 4.674, "bulk_modulus_gpa": 102.035, "shear_modulus_gpa": 47.47, "electronic_dielectric_constant": 4.548, "hse06_gap_between_levels_at_gamma_ev": 4.614, "failures": [], "structure_from_the_learned_potential": {"cubic_cell_side_angstrom": 11.109, "positions_angstrom": {"Hf": [[9.977, 9.508, 5.146], [0.02, 1.387, 4.336]], "La": [[2.94, 0.98, 0.267], [2.228, 10.634, 7.441]], "O": [[4.896, 0.322, 4.093], [3.679, 1.328, 6.476], [4.507, 5.55, 2.764], [3.811, 2.106, 2.637], [5.422, 2.963, 4.594], [2.075, 0.872, 4.231], [9.118, 9.993, 7.14], [0.696, 8.526, 3.914], [7.125, 7.135, 8.812], [1.947, 10.204, 2.221], [3.41, 4.705, 0.311], [4.832, 11.061, 1.27], [5.021, 3.522, 7.145], [8.095, 6.965, 0.384], [2.763, 3.588, 4.964], [7.277, 9.805, 4.51], [11.04, 8.508, 1.404], [7.879, 0.706, 8.973], [2.818, 8.076, 7.783], [7.332, 0.943, 0.881], [9.802, 3.748, 0.781], [1.595, 5.932, 3.304], [5.988, 8.172, 1.476], [9.053, 8.12, 3.927], [1.02, 10.845, 10.856], [1.952, 6.535, 9.428], [7.962, 7.009, 6.056], [10.585, 5.641, 5.004], [10.724, 8.249, 6.504], [6.774, 9.532, 10.394], [0.398, 4.118, 9.361], [5.529, 5.965, 5.39], [1.653, 2.092, 7.934], [9.46, 0.613, 5.376], [7.049, 5.025, 7.443], [1.297, 4.947, 6.864], [5.601, 8.677, 6.73], [2.97, 4.41, 8.757], [1.459, 3.097, 0.38], [5.397, 8.342, 4.097], [8.34, 4.722, 10.166], [6.576, 0.095, 6.548], [5.317, 2.747, 0.835], [7.133, 1.207, 3.342], [0.723, 1.199, 1.954], [9.822, 6.953, 8.845], [0.942, 5.918, 0.786], [0.715, 3.529, 3.363], [9.653, 4.458, 7.536], [7.044, 4.389, 1.761], [9.539, 5.66, 2.581], [2.435, 8.05, 0.573], [0.682, 10.535, 5.432], [0.808, 9.133, 8.867], [3.009, 8.073, 3.262], [9.713, 2.074, 2.91], [2.863, 6.292, 5.508], [10.001, 1.747, 7.801], [3.443, 9.755, 5.455], [5.796, 5.761, 11.004], [10.234, 10.686, 3.215], [9.653, 0.277, 0.674], [7.628, 2.454, 6.513], [4.617, 6.17, 7.712], [9.386, 9.662, 9.809], [4.057, 1.801, 9.447], [3.185, 10.209, 9.553], [0.189, 2.945, 5.675], [7.886, 4.577, 4.809], [7.258, 6.6, 3.214], [8.052, 9.777, 1.977], [4.6, 7.875, 10.016]], "Ta": [[3.677, 2.005, 4.59], [5.096, 4.609, 1.135], [4.244, 6.745, 4.162], [8.511, 5.204, 1.063], [3.56, 2.712, 7.994], [6.3, 6.976, 7.034], [8.092, 10.829, 10.512], [8.847, 6.15, 4.391], [1.212, 4.857, 4.848], [2.838, 8.407, 9.829], [6.38, 7.677, 10.826], [1.713, 4.883, 10.512], [0.048, 3.23, 7.643], [2.081, 9.822, 4.089], [10.233, 8.699, 8.296], [8.545, 5.539, 8.575], [5.564, 1.314, 2.164], [2.794, 6.167, 7.588], [0.19, 10.414, 1.275], [8.416, 0.793, 7.052], [1.39, 7.454, 2.084], [8.579, 0.522, 2.412], [0.105, 2.975, 1.705], [7.154, 8.444, 3.048], [5.612, 10.134, 5.376], [6.504, 3.799, 5.904]]}}, "structure_relaxed_by_dft": {"cubic_cell_side_angstrom": 11.0, "positions_angstrom": {"Hf": [[10.142, 9.424, 5.191], [0.128, 1.365, 4.152]], "La": [[2.53, 1.181, 0.242], [2.451, 10.58, 7.335]], "O": [[4.891, 0.416, 3.879], [3.65, 1.457, 6.367], [4.41, 5.476, 2.846], [4.101, 2.642, 2.561], [5.457, 2.963, 4.727], [2.261, 0.897, 3.941], [9.172, 9.83, 7.167], [0.8, 8.473, 4.029], [7.032, 7.056, 8.932], [1.714, 9.947, 2.162], [3.199, 4.234, 0.322], [4.238, 0.069, 1.271], [4.904, 3.652, 7.13], [7.852, 6.984, 0.738], [2.787, 3.644, 4.826], [7.168, 10.027, 3.525], [10.875, 8.308, 1.489], [7.792, 0.522, 8.871], [2.803, 8.122, 7.674], [6.985, 0.406, 0.981], [8.795, 3.134, 0.738], [1.61, 5.92, 3.307], [5.844, 8.234, 1.48], [8.77, 8.19, 4.309], [0.823, 10.723, 10.797], [1.84, 6.581, 9.331], [8.157, 6.85, 6.594], [10.464, 5.677, 4.827], [10.882, 8.135, 6.558], [6.739, 9.302, 10.244], [0.267, 4.259, 9.164], [5.73, 5.958, 5.439], [1.598, 2.107, 7.896], [9.503, 0.532, 5.395], [6.903, 4.974, 7.601], [1.281, 4.946, 6.652], [5.724, 8.59, 6.498], [2.825, 4.474, 8.697], [0.828, 3.207, 0.328], [5.795, 8.115, 3.983], [8.309, 4.955, 10.225], [6.792, 10.91, 6.072], [5.434, 2.613, 0.522], [6.99, 1.588, 3.12], [0.548, 1.184, 1.967], [9.843, 6.9, 8.884], [1.068, 6.001, 0.794], [0.61, 3.335, 3.272], [9.471, 4.427, 7.355], [6.718, 4.315, 2.011], [9.923, 4.833, 2.058], [2.512, 8.072, 0.598], [0.927, 10.566, 5.379], [0.911, 9.157, 8.862], [3.164, 8.076, 3.255], [9.448, 1.973, 3.103], [3.093, 6.41, 5.535], [9.903, 1.751, 7.778], [3.693, 9.72, 5.286], [5.495, 5.678, 0.127], [10.109, 10.536, 3.272], [9.4, 0.551, 0.798], [7.486, 2.357, 6.657], [4.512, 6.186, 7.79], [9.49, 9.533, 9.935], [3.962, 1.826, 9.346], [3.144, 10.246, 9.519], [0.201, 2.888, 5.593], [7.909, 4.538, 4.938], [7.957, 6.332, 3.027], [8.519, 9.446, 1.559], [4.492, 7.851, 9.834]], "Ta": [[3.772, 2.075, 4.501], [4.876, 4.289, 1.27], [4.35, 6.75, 4.16], [8.238, 5.02, 1.216], [3.47, 2.794, 7.939], [6.127, 6.908, 7.154], [8.028, 10.587, 10.461], [8.732, 6.222, 4.854], [1.13, 4.636, 4.598], [2.697, 8.454, 9.756], [6.127, 7.492, 10.708], [1.6, 4.85, 10.42], [0.018, 3.253, 7.519], [2.205, 9.787, 3.98], [10.252, 8.626, 8.305], [8.525, 5.567, 8.516], [5.451, 1.268, 1.909], [2.657, 6.204, 7.491], [10.89, 10.275, 1.277], [8.418, 0.733, 7.006], [1.445, 7.475, 2.078], [8.308, 0.411, 2.563], [10.437, 2.95, 1.618], [7.454, 8.167, 2.506], [5.713, 9.938, 4.933], [6.503, 3.798, 6.024]]}}, "run_times": ["melt and quench on the learned potential PET-MAD-S 1.6 (with VASP's single points, to correct its pressure), 6 runs (99 to 102 atoms): 7,665 to 12,582 s each on 4 vCPUs (AMD EPYC).", "r²SCAN+rVV10 relaxation in VASP, 6 runs (99 to 102 atoms): 1,009 to 4,474 s each on 16 vCPUs (AMD EPYC, Intel Xeon).", "r²SCAN response to a field in VASP, 4 runs (99 to 102 atoms): 2,483 to 4,893 s each on 16 vCPUs (AMD EPYC).", "r²SCAN+rVV10 force constants in VASP, 4 runs (99 to 102 atoms): 597 to 1,165 s each on 16 vCPUs (AMD EPYC).", "r²SCAN+rVV10 elastic constants in VASP, 6 runs (99 to 102 atoms): 964 to 1,824 s each on 16 vCPUs (AMD EPYC, Intel Xeon).", "HSE06 levels in VASP, 4 runs (99 to 102 atoms): 423 to 614 s each on 16 vCPUs (AMD EPYC).", "r²SCAN optical spectrum in VASP, 4 runs (99 to 102 atoms): 723 to 1,559 s each on 16 vCPUs (AMD EPYC)."]}